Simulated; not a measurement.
{"formula": "Al2O3", "crystal": "Al2O3", "space_group": "R-3c", "property": "how much a point defect lowers the lattice thermal conductivity", "of": {"defect": "Sb on Al's site", "site": "12c (0, 0, 0.1482)", "charge": 0, "unpaired_electrons": 0, "guest's_distance_from_that_site_in_r²SCAN_Å": 0.28, "masses_amu": {"Sb": 121.8, "Al": 27.0}, "1e20_per_cm3_as_percent_of_the_atoms": 0.085}, "series": ["Defects on Al's site in Al2O3, at a charge of 0, as scatterers of heat", "Sb on Al's site in Al2O3, at each charge, as a scatterer of heat", "Sb on Al's site in different crystals, at a charge of 0, as a scatterer of heat"], "method": {"programs": "VASP 6.6.1 for the forces, phono3py 4.13 for three-phonon scattering and the Boltzmann equation, FourPhonon 1.3 for four-phonon scattering, and our own scripts for the sum over the three lowest branches, isotope scattering (by Tamura's formula), relaxations, force constants and T-matrix", "steps": ["The defect's spin and starting structure were taken from a separate search of ours in VASP, among several structures. By that search's energies in r²SCAN, set against HSE06's band edges, this is its stable charge for Fermi levels from 4.23 to 6.97 eV above the valence-band top, in a gap of 8.11 eV.", "It was relaxed in r²SCAN in supercells of 80 and 160 sites, and from r²SCAN's structure in HSE06 and in PBEsol in 80, each at that method's own lattice constants. Its distances and stretching constants are given for the large supercell in r²SCAN, and for the small one in the other two.", "In each of those, force constants were calculated for the guest and its first neighbours, and for any far-moved or spin-bearing atoms and their neighbours, by moves of ±0.02 Å, with symmetry used for equivalent atoms. In r²SCAN's small supercell that was done for the nearest 17 atoms, out to about the second neighbours, and every method takes the outer ones' part from there. HSE06 and PBEsol take the change from the small supercell to the large one from r²SCAN. Further out, to about 8 Å, the change in the force constants comes from the defect's strain and the pure crystal's third-order constants.", "Each phonon's rate of scattering is the T-matrix's, which holds to all orders for one defect in an endless crystal (after Mingo and others, 2010). It's averaged over the defect's orientations, multiplied by the concentration, and added to the phonon's other rates. A rate that is given for a frequency is a weighted mean over the phonons within about 12% of it, each scaled to it as the fourth power (or within about 20% and as the square, for the pure crystal's). So near a sharp resonance it can be far from the rate at that very frequency. Mass and bonds interfere, so their separate parts don't add up to the whole. A resonance here is a frequency at which one scattering channel's phase shift rises through an odd multiple of π/2, where that channel scatters as strongly as it can. It may be sharp or very broad, and is counted only if the shift goes on by at least 0.1π before it falls back. The shifts are found with the crystal's spectrum smoothed over about 0.2% of its highest frequency, so a resonance that needs a sharper feature of that spectrum, such as a flat band's edge, isn't counted. In 200 tests on coarser grids of frequencies and wavevectors, 96% gave the same result within 3%. In the others the lowest resonance moved by up to 60%, or was found on only one grid.", "The pure crystal was relaxed in each method, at 0 K and with no thermal expansion. HSE06's was relaxed in r²SCAN with the hybrid's change in the forces and stress added, as found in a supercell of 80 atoms.", "Its harmonic force constants come from moving each atom by ±0.02 Å, in r²SCAN in a supercell of 160 atoms. HSE06's and PBEsol's are those, plus the method's own difference from r²SCAN in 80 atoms. Each supercell has one k-point, away from Γ, and a cutoff of 420 eV. The dipoles' long-range part has VASP's Born charges in PBEsol, and the electronic permittivity in r²SCAN from our DFT code. It's multiplied by 1.01 in HSE06 and 0.92 in PBEsol, as fitted to their distant force constants.", "Its third- and fourth-order constants were fitted to the forces in small, randomly shaken supercells, in r²SCAN and in PBEsol. HSE06 has no fit of its own. It takes r²SCAN's, with the third order multiplied by 0.99, the ratio of the two methods' cubic forces in one shaken supercell.", "The conductivity is the lattice's alone, with three-phonon, four-phonon and natural isotope scattering, and is a mean over directions unless one is named. Relaxation times were summed over a mesh of 2,535 wavevectors, except in the three lowest branches, which our own script summed over 6,000 distinct ones that crowd towards Γ. There the three- and four-phonon rates are interpolated, with the three-phonon ones near Γ calculated on meshes two and four times as fine. For longer waves than were calculated, both are taken to fall as the square of the frequency. What the full solution of the Boltzmann equation adds to the relaxation times' result was taken from a mesh of 441 wavevectors, and the tunnelling between branches was added."], "known_error": "This method missed our pass mark against measurements at 300 K. For 11 impurities that give few free carriers, r²SCAN's added thermal resistivity is typically off by a factor of 1.6, either way, where the mark was 1.5. The worst three are off by 2.5 to 3, and the conductivity itself typically by 22%. Of 21 pairs of their samples that differ clearly, 15 are in the right order. A twelfth impurity gave no result. No oxide is in that check. The change in the force constants is cut off beyond the nearest atoms, in every method alike. Against r²SCAN's own forces for a frozen sound wave, on ten dopants, that put the bonds' part of the scattering off by about 10% in the middle of the acoustic band, and by a typical factor of 1.5 (2.7 at worst) at the lowest frequencies tested, either way. Against published calculations of 12 defects, r²SCAN's added resistivity is within 40% for nine. For three shallow dopants it's about two to four times smaller than theirs, which we haven't explained."}, "results": {"r²SCAN": {"mean_conductivity_at_300_K_W_per_m_K": {"pure": 38.8, "1e17 per cm³": 38.8, "1e18 per cm³": 38.5, "1e19 per cm³": 36.2, "1e20 per cm³": 26.5, "1e21 per cm³": 12.4}, "defects_per_cm3_that_lower_it_by": {"a tenth": 1.6e+19, "half": 2.9e+20}, "with_1e20_defects_per_cm3": {"fall_at_300_K_percent": 32, "added_thermal_resistivity_at_300_K_m_K_per_kW": 12, "conductivity_at_300_K_with_part_of_the_scattering_W_per_m_K": {"the change of mass alone": 29.7, "the change of the bonds alone": 31.9}, "other_conductivities_W_per_m_K": {"across c, at 300 K": {"pure": 38.9, "with_defects": 26.9}, "along c, at 300 K": {"pure": 38.7, "with_defects": 25.9}, "at 200 K": {"pure": 76.0, "with_defects": 41.8}, "at 400 K": {"pure": 26.5, "with_defects": 20.1}, "at 600 K": {"pure": 16.7, "with_defects": 14.0}, "with boundaries that limit free paths to 20 nm, at 300 K": {"pure": 13.3, "with_defects": 10.5}, "with boundaries that limit free paths to 100 nm, at 300 K": {"pure": 22.5, "with_defects": 15.6}, "with boundaries that limit free paths to 1000 nm, at 300 K": {"pure": 32.2, "with_defects": 21.1}}, "below_which_half_of_the_heat_is_carried_by_relaxation_times_at_300_K": {"frequency_THz": {"pure": 5.1}, "free_path_nm": {"pure": 53}}, "mean_scattering_rates_of_phonons_at_300_K_per_ns": {"2 THz": {"by_the_defects": 2.3, "by_their_mass_alone": 1.2, "by_their_bonds_alone": 0.61, "in_the_pure_crystal": 33}, "3 THz": {"by_the_defects": 30, "by_their_mass_alone": 11, "by_their_bonds_alone": 3.2, "in_the_pure_crystal": 75}, "4 THz": {"by_the_defects": 440, "by_their_mass_alone": 100, "by_their_bonds_alone": 11, "in_the_pure_crystal": 130}, "6 THz": {"by_the_defects": 120, "by_their_mass_alone": 150, "by_their_bonds_alone": 110, "in_the_pure_crystal": 260}, "8 THz": {"by_the_defects": 140, "by_their_mass_alone": 78, "by_their_bonds_alone": 150, "in_the_pure_crystal": 360}, "12 THz": {"by_the_defects": 200, "by_their_mass_alone": 43, "by_their_bonds_alone": 180, "in_the_pure_crystal": 350}}}, "lowest_resonance": {"frequency_THz": 3.9}, "the_guest's_neighbours": [{"to": "3 O", "distance_Å": 2.11, "stretching_constant_eV_per_Å2": 7.3}, {"to": "3 O", "distance_Å": 2.24, "stretching_constant_eV_per_Å2": 2.5}], "Al's_neighbours_in_the_pure_crystal": [{"to": "3 O", "distance_Å": 1.85, "stretching_constant_eV_per_Å2": 6.7}, {"to": "3 O", "distance_Å": 1.97, "stretching_constant_eV_per_Å2": 1.5}], "principal_stiffnesses_against_moving_that_atom_alone_eV_per_Å2": {"Sb": [17.1, 24.4, 24.4], "Al in the pure crystal": [20.3, 23.0, 23.0]}}, "HSE06": {"mean_conductivity_at_300_K_W_per_m_K": {"pure": 36.7, "1e17 per cm³": 36.6, "1e18 per cm³": 36.4, "1e19 per cm³": 34.3, "1e20 per cm³": 25.3, "1e21 per cm³": 11.9}, "defects_per_cm3_that_lower_it_by": {"a tenth": 1.7e+19, "half": 3.1e+20}, "with_1e20_defects_per_cm3": {"fall_at_300_K_percent": 31, "added_thermal_resistivity_at_300_K_m_K_per_kW": 12, "conductivity_at_300_K_with_part_of_the_scattering_W_per_m_K": {"the change of mass alone": 28.3, "the change of the bonds alone": 30.1}, "other_conductivities_W_per_m_K": {"across c, at 300 K": {"pure": 36.7, "with_defects": 25.6}, "along c, at 300 K": {"pure": 36.6, "with_defects": 24.7}, "at 200 K": {"pure": 71.3, "with_defects": 39.7}, "at 400 K": {"pure": 25.2, "with_defects": 19.2}, "at 600 K": {"pure": 15.9, "with_defects": 13.4}, "with boundaries that limit free paths to 20 nm, at 300 K": {"pure": 12.9, "with_defects": 10.2}, "with boundaries that limit free paths to 100 nm, at 300 K": {"pure": 21.5, "with_defects": 15.0}, "with boundaries that limit free paths to 1000 nm, at 300 K": {"pure": 30.5, "with_defects": 20.2}}, "below_which_half_of_the_heat_is_carried_by_relaxation_times_at_300_K": {"frequency_THz": {"pure": 5.1}, "free_path_nm": {"pure": 51}}, "mean_scattering_rates_of_phonons_at_300_K_per_ns": {"2 THz": {"by_the_defects": 2.5, "by_their_mass_alone": 1.3, "by_their_bonds_alone": 0.7, "in_the_pure_crystal": 35}, "3 THz": {"by_the_defects": 34, "by_their_mass_alone": 12, "by_their_bonds_alone": 3.7, "in_the_pure_crystal": 80}, "4 THz": {"by_the_defects": 460, "by_their_mass_alone": 110, "by_their_bonds_alone": 13, "in_the_pure_crystal": 140}, "6 THz": {"by_the_defects": 130, "by_their_mass_alone": 140, "by_their_bonds_alone": 130, "in_the_pure_crystal": 280}, "8 THz": {"by_the_defects": 150, "by_their_mass_alone": 75, "by_their_bonds_alone": 160, "in_the_pure_crystal": 380}, "12 THz": {"by_the_defects": 200, "by_their_mass_alone": 41, "by_their_bonds_alone": 180, "in_the_pure_crystal": 380}}}, "lowest_resonance": {"frequency_THz": 3.8}, "the_guest's_neighbours": [{"to": "3 O", "distance_Å": 2.1, "stretching_constant_eV_per_Å2": 7.0}, {"to": "3 O", "distance_Å": 2.23, "stretching_constant_eV_per_Å2": 2.3}], "Al's_neighbours_in_the_pure_crystal": [{"to": "3 O", "distance_Å": 1.85, "stretching_constant_eV_per_Å2": 6.4}, {"to": "3 O", "distance_Å": 1.97, "stretching_constant_eV_per_Å2": 1.4}], "principal_stiffnesses_against_moving_that_atom_alone_eV_per_Å2": {"Sb": [17.1, 23.8, 23.8], "Al in the pure crystal": [19.9, 22.7, 22.7]}}, "PBEsol": {"mean_conductivity_at_300_K_W_per_m_K": {"pure": 35.9, "1e17 per cm³": 35.9, "1e18 per cm³": 35.6, "1e19 per cm³": 33.5, "1e20 per cm³": 24.9, "1e21 per cm³": 11.7}, "defects_per_cm3_that_lower_it_by": {"a tenth": 1.7e+19, "half": 3.1e+20}, "with_1e20_defects_per_cm3": {"fall_at_300_K_percent": 31, "added_thermal_resistivity_at_300_K_m_K_per_kW": 12, "conductivity_at_300_K_with_part_of_the_scattering_W_per_m_K": {"the change of mass alone": 27.6, "the change of the bonds alone": 29.6}, "other_conductivities_W_per_m_K": {"across c, at 300 K": {"pure": 36.1, "with_defects": 25.3}, "along c, at 300 K": {"pure": 35.5, "with_defects": 24.0}, "at 200 K": {"pure": 69.5, "with_defects": 39.0}, "at 400 K": {"pure": 24.7, "with_defects": 18.9}, "at 600 K": {"pure": 15.6, "with_defects": 13.1}, "with boundaries that limit free paths to 20 nm, at 300 K": {"pure": 12.7, "with_defects": 10.1}, "with boundaries that limit free paths to 100 nm, at 300 K": {"pure": 21.2, "with_defects": 14.9}, "with boundaries that limit free paths to 1000 nm, at 300 K": {"pure": 29.9, "with_defects": 19.9}}, "below_which_half_of_the_heat_is_carried_by_relaxation_times_at_300_K": {"frequency_THz": {"pure": 5.0}, "free_path_nm": {"pure": 49}}, "mean_scattering_rates_of_phonons_at_300_K_per_ns": {"2 THz": {"by_the_defects": 2.7, "by_their_mass_alone": 1.4, "by_their_bonds_alone": 0.66, "in_the_pure_crystal": 36}, "3 THz": {"by_the_defects": 47, "by_their_mass_alone": 13, "by_their_bonds_alone": 3.6, "in_the_pure_crystal": 81}, "4 THz": {"by_the_defects": 420, "by_their_mass_alone": 140, "by_their_bonds_alone": 13, "in_the_pure_crystal": 140}, "6 THz": {"by_the_defects": 120, "by_their_mass_alone": 120, "by_their_bonds_alone": 140, "in_the_pure_crystal": 280}, "8 THz": {"by_the_defects": 140, "by_their_mass_alone": 72, "by_their_bonds_alone": 140, "in_the_pure_crystal": 360}, "12 THz": {"by_the_defects": 190, "by_their_mass_alone": 39, "by_their_bonds_alone": 170, "in_the_pure_crystal": 380}}}, "lowest_resonance": {"frequency_THz": 3.6}, "the_guest's_neighbours": [{"to": "3 O", "distance_Å": 2.1, "stretching_constant_eV_per_Å2": 7.9}, {"to": "3 O", "distance_Å": 2.26, "stretching_constant_eV_per_Å2": 2.5}], "Al's_neighbours_in_the_pure_crystal": [{"to": "3 O", "distance_Å": 1.86, "stretching_constant_eV_per_Å2": 6.4}, {"to": "3 O", "distance_Å": 1.97, "stretching_constant_eV_per_Å2": 1.6}], "principal_stiffnesses_against_moving_that_atom_alone_eV_per_Å2": {"Sb": [15.8, 23.7, 23.7], "Al in the pure crystal": [19.0, 21.7, 21.7]}}}, "agreement": "At 300 K, 1e20 of these defects per cm³ lower the mean conductivity by 32% in r²SCAN, 31% in HSE06 and 31% in PBEsol. So the methods agree closely on the added resistivity, whose largest value is 1.04 times the smallest. Beside that of the Al that it replaces, the guest's mean stiffness is the same in r²SCAN, 1% lower in HSE06 and 1% higher in PBEsol. In every method the changes of mass and of the bonds scatter about equally. The lowest resonance is at 3.9 THz in r²SCAN, 3.8 THz in HSE06 and 3.6 THz in PBEsol.", "structure": {"host": {"cell_in_Å": {"r²SCAN": {"a": 4.754, "c": 12.98}, "HSE06": {"a": 4.751, "c": 12.973}, "PBEsol": {"a": 4.773, "c": 13.008}}, "sites_in_r²SCAN": [["Al", "12c", 0.0, 0.0, 0.1482], ["O", "18e", 0.3063, 0.0, 0.25]], "starting_structure": "a measured one from the Crystallography Open Database"}, "the_guest's_place_in_r²SCAN_as_fractions_of_the_cell": [0.0, 0.0, 0.126], "nearby_atoms_in_r²SCAN_in_Å_from_the_guest_with_x_along_a_and_y_in_the_plane_of_a_and_b": [["Sb", 0.0, 0.0, 0.0], ["O", 1.11, 1.7, -0.57], ["O", -2.03, 0.11, -0.57], ["O", 0.92, -1.81, -0.57], ["O", 1.51, 0.05, 1.65], ["O", -0.8, 1.29, 1.65], ["O", -0.72, -1.34, 1.65], ["Al", 0.0, 0.0, 2.92], ["Al", -2.46, 1.39, 0.78], ["Al", 0.02, -2.83, 0.78], ["Al", 2.44, 1.43, 0.78], ["O", -0.91, -1.37, -2.67], ["O", -0.73, 1.47, -2.67], ["O", 1.64, -0.11, -2.67], ["O", -1.65, 2.62, -0.55], ["O", 3.1, 0.12, -0.55], ["O", -1.45, -2.74, -0.55]]}, "notes": {"on all the methods": ["These values are for this defect alone, spread at random, with no clusters or precipitates. The higher concentrations may be far more than the crystal can dissolve.", "Spin–orbit coupling is left out.", "In r²SCAN, the added resistivity at 1e20 per cm³ changes by 0.34% without the finest mesh of wavevectors, by relaxation times, and by 0.38% if the second neighbours' own force constants come from the strain alone.", "One of the pure crystal's shear moduli can be found from its long waves in two ways, which elasticity requires to agree. As speeds of sound, they differ by 7% in r²SCAN, probably from errors in the supercell's most distant force constants. ", "The pure crystal's own force constants and scattering rates were calculated once beforehand, in 304 core-hours, which the runs below leave out."]}, "run_times": ["r²SCAN relaxation in VASP, 2 runs (80 to 160 atoms): 312 to 546 s each on 16 vCPUs (AMD EPYC).", "r²SCAN force constants in VASP, 4 runs (80 to 160 atoms): 1,327 to 2,402 s each on 16 vCPUs (AMD EPYC, Intel Xeon).", "the change in the force constants, and the supercell's stability, 4 runs: 1 to 2 s each on 4 vCPUs (AMD EPYC, Intel Xeon).", "the T-matrix, and the Boltzmann equation in phono3py, 3 runs: 201 to 278 s each on 16 vCPUs (AMD EPYC).", "the scattering's phase shifts, for any resonances, 3 runs: 58 to 88 s each on 16 vCPUs (AMD EPYC, Intel Xeon).", "HSE06 relaxation in VASP (80 atoms): 478 s on 16 vCPUs (AMD EPYC).", "HSE06 force constants in VASP, 2 runs (80 atoms): 2,722 to 3,109 s each on 16 vCPUs (AMD EPYC, Intel Xeon).", "PBEsol relaxation in VASP (80 atoms): 101 s on 16 vCPUs (Intel Xeon).", "PBEsol force constants in VASP (80 atoms): 699 s on 16 vCPUs (Intel Xeon)."]}